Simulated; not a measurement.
{"formula": "Be2C", "space_group": "Fm-3m", "property": "point defect", "of": {"defect": "Mg on Be's site"}, "method": {"name": "HSE06 supercell at one k-point, with the atoms held where r²SCAN left them after a search in PBEsol, and corrected for its size", "program": "VASP 6.6.1, with our DFT code for the band gap and the permittivities, and pydefect 0.10.1 for the correction"}, "notes": ["VASP then ran HSE06 on one of the defect's structures and on the perfect cell, with the atoms held. Those are the states that were stable in r²SCAN or might become so, and the hybrid hasn't tested any other charge. The valence-band top is the perfect cell's highest level, moved by r²SCAN's step from its k-point to the true top, and the gap of 1.9 eV is HSE06's by our DFT code.", "An electron that might trap itself beside it wasn't sought. Only the nearest neighbours are listed, so longer bonds may be left out.", "The remaining notes are on the crystal's structure and ground state.", "The gap in r²SCAN is typically 20 to 30% too narrow, by our tests."], "structure": {"cell": {"a": 4.321}, "sites": [["Be", "8c", 0.25, 0.25, 0.25], ["C", "4a", 0, 0, 0]], "relaxed_in": "r²SCAN", "starting_structure": "a measured one from the Crystallography Open Database"}, "values": {"host_band_gap_eV": 1.91, "stable_charges": [0], "transition_levels": []}, "ground_state": {"method": "r²SCAN", "program": "our DFT code", "energy_above_hull_meV_per_atom": 0, "magnetic_order": "none"}, "notes_on_the_results": {"notes": ["Charges from +2 to −2 were calculated, in a supercell of 108 atoms whose images lie 9.7 Å apart. There, at one mean-value k-point, away from Γ, VASP relaxed 15 defect structures with PBEsol, and then, with r²SCAN, the best at each charge that the defect held. A relaxation stops, often at its first step in the second functional, once it is predicted to gain under 4 meV more in the first or 8 meV in the second, and that gain is counted. One that runs out of steps may have up to 50 meV left. The size correction (after Kumagai and Oba) uses a static permittivity of 14.5.", "The defect is neutral at every Fermi level, with no level found in the gap. No positive state was found to be stable in the gap. No negative state was found to be stable in the gap.", "Counting from the valence-band top, the study from r²SCAN's energies, in the same gap, has no level in the gap.", "At a charge of 0, it has 4 C at 2.00 Å and 6 Be at 2.26 Å, where Be had 4 C at 1.87 Å and 6 Be at 2.16 Å."], "on_the_method": {"known_error": "This sort of defect wasn't checked systematically, but donors' levels deeper than 0.1 eV were 0.3 eV from measured ones on average, and anion vacancies' 0.5 eV."}}, "run_times": {"this_property": ["Our DFT code, r²SCAN single point (3 atoms, 432 k-points): 4 s on 4 vCPUs (AMD EPYC).", "Our DFT code, HSE06 single point with band energies (3 atoms, 432 k-points, bands at 1 k-point): 5 s on 16 vCPUs (AMD EPYC).", "Our DFT code, r²SCAN single point with band energies (3 atoms, 10×10×10 k-mesh, bands at 4 k-points): 4 s on 4 vCPUs (AMD EPYC).", "Our DFT code, r²SCAN DFPT Γ-point phonons, permittivity and Born charges with their ground state (3 atoms, 432 k-points, further k-points of its own for the field's response): 6 s on 4 vCPUs (AMD EPYC).", "pydefect, finite-size charge corrections, 12 runs: 2 to 4 s each on 4 vCPUs, summing to 28 s.", "Its runs, timed or not, include those on the perfect crystal, and the semilocal search for the defect's structures."]}}